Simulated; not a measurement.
{"formula": "Dy12Re5C15", "space_group": "P-62m", "property": "Bader charges", "method": {"name": "r²SCAN, with Bader's analysis of the density", "program": "our DFT code", "known_error": "In our tests on ten compounds of lanthanides with 4f in the core, our DFT code's charge on the lanthanide was 0.03 to 0.08 e higher than VASP's, and no other element's differed by more."}, "notes": ["Sites are numbered by element in the order of the structure's list, and are given only where an element's atoms differ by 0.05 e or more.", "A Bader charge is not an oxidation state: in a salt it's usually smaller, and in an alloy it also counts how the atoms share the space.", "Our own script averages the atoms' charges, and gives any maximum of the density on a bond between two like atoms of a non-metal or metalloid to those atoms.", "Electrons between the atoms, as in an electride, count as an atom's unless the density has a maximum there.", "The values leave out spin–orbit coupling.", "The remaining notes are on the crystal's structure and ground state.", "Dy is calculated as trivalent, with its 4f electrons held in the core, so their moment and levels are left out. Its PAW file is pslibrary's, regenerated with an added f projector that was set by agreement with VASP.", "The ground state's values with spin–orbit coupling are our DFT code's without it, plus the changes that VASP finds in r²SCAN, since our DFT code can't add it with our PAW files that hold 4f electrons in the core."], "values": {"mean_charges_e": {"Dy": 1.72, "Re": 0.26, "C": -1.47}, "charges_of_unlike_sites_e": {"Dy1": 1.7, "Dy2": 1.83, "Dy3": 1.68, "Re1": 0.43, "Re2": 0.15, "C1": -1.7, "C2": -1.11, "C3": -1.16, "C4": -1.69}, "mean_basin_volumes_Å3": {"Dy": 15.7, "Re": 20.8, "C": 14.1}}, "structure": {"cell": {"a": 10.696, "c": 5.083}, "sites": [["Dy", "3f", 0.2055, 0, 0], ["Dy", "3f", 0.574, 0, 0], ["Dy", "6k", 0.1859, 0.4556, 0.5], ["Re", "2c", "1/3", "2/3", 0], ["Re", "3g", 0.847, 0, 0.5], ["C", "3g", 0.214, 0, 0.5], ["C", "3g", 0.5409, 0, 0.5], ["C", "3g", 0.6674, 0, 0.5], ["C", "6j", 0.1895, 0.4693, 0]], "relaxed_in": "r²SCAN", "starting_structure": "a calculated one from the Materials Project"}, "ground_state": {"method": "r²SCAN", "program": "our DFT code", "energy_above_hull_meV_per_atom": 11, "magnetic_order_without_4f_moments": "none"}, "run_times": {"this_property": ["Our DFT code, r²SCAN single point with Bader charges (32 atoms, 250 k-points): 49 s on 16 vCPUs (AMD EPYC)."]}}